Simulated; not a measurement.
{"formula": "Ta6MnSn2", "space_group": "P-62m", "property": "magnetic moments under pressure", "method": {"name": "r²SCAN, from cells of slightly less and more volume with the shape and atoms relaxed, at 0 K", "program": "dft", "known_error": "In our tests of r²SCAN on three strongly magnetic metals, the net moment's fall with pressure was within 12% of the measured one in two of them, but three times too small in YFe₂, and in 29 crystals whose d ln m/d ln V was 1 or more, another meta-GGA found no magnetic order in half, and typically differed by a factor of two in the rest."}, "notes": ["The values leave out spin–orbit coupling.", "The remaining notes are on the crystal's structure and ground state.", "r²SCAN puts grey tin, the reference for Sn, about 0.1 eV per atom too far below white tin, the metal (against the real difference in Mehl et al., arXiv:2010.07168). So a metal's formation energy can be about 0.1 eV too high for each Sn atom, as our fit to measured intermetallics also finds, with a wide scatter. That changes its energy above the hull only where elemental Sn is a competing phase.", "r²SCAN can give a metal moments that are too large, or that the real one lacks, and can choose the wrong order."], "structure": {"cell": {"a": 7.51, "c": 3.322}, "sites": [["Ta", "3f", 0.3849, 0, 0], ["Ta", "3g", 0.7522, 0, 0.5], ["Mn", "1a", 0, 0, 0], ["Sn", "2d", "1/3", "2/3", 0.5]], "relaxed_in": "r²SCAN", "starting_structure": "a calculated one from the Alexandria database"}, "values": {"log_moment_slope_with_log_volume": 6.06, "hydrostatic_bulk_modulus_GPa": 181}, "ground_state": {"method": "r²SCAN", "program": "dft", "energy_above_hull_meV_per_atom": 119, "magnetic_order": "ferromagnetic"}, "notes_on_the_results": {"notes": ["With 2% less and more volume (steps of 0.02 in ln V), and the shape and atoms relaxed, in the same magnetic order, the pressure changes by +3.76 and −3.49 GPa, which is a bulk modulus of 181 GPa. Each 1% of volume changes a by 0.27% and c by 0.45%.", "The integral of the spin density's size, which is 0.26 μB per atom, changes by −13.62% when squeezed and by +10.61% when stretched, so d ln m/d ln V is 6.06. The net moment changes by −0.108 and +0.070 μB per formula unit."]}, "run_times": {"this_property": ["r²SCAN relaxation in a fixed cell, 7 runs (9 atoms, 735 k-points, spin-polarised): from 22 s (1 step) to 49 s (4 steps) on 16 vCPUs (Intel Xeon), summing to 3.3 min."]}}